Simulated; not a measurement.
{"formula": "Np(P2S6)2", "space_group": "I4_1/a", "property": "refractive index and optical absorption", "method": {"name": "r²SCAN by independent particles, moved to HSE06's gap, without excitons, local fields, phonons or spin–orbit coupling", "program": "dft", "known_error": "In our test on PbTe, whose gap spin–orbit coupling nearly closes, this method falsely made it a solar cell of 28% efficiency."}, "notes": ["Spin–orbit coupling, which is left out, splits a partly filled f shell, and may change the gap and this spectrum markedly.", "The onsets share the error of HSE06's gap. We have no test on such magnets, and in our tests on four magnetic dioxides of actinides HSE06 missed the measured gap by 0.3 eV on average.", "Coordinates of k are in the reciprocal axes of the conventional cell.", "The remaining notes are on the crystal's structure and ground state.", "A partly filled 5f shell has several states in r²SCAN, and a calculation can end in one that is up to 0.1 eV per atom above the lowest, with another gap and another ranking of the magnetic orders.", "The ground state's moments on neptunium are the spins alone, without the orbital moments that spin–orbit coupling brings. The real moments on neptunium, and their order, may be quite different, or they may vanish.", "r²SCAN puts the filled 5f levels of neptunium too high and the empty ones too low, so the real gap may be much wider than r²SCAN's.", "With spin–orbit coupling a gap in r²SCAN is usually too narrow, so it needn't be nearer the real one than the gap without.", "r²SCAN can choose the wrong magnetic order, or give one to a crystal that really has none."], "caution": "Some of these results are doubtful; see the notes after them.", "values": {"refractive_index_at_long_wavelengths": 2.3, "electronic_permittivity": 5.3, "refractive_index_at_589_nm": 2.49, "refractive_index_at_589_nm_by_polarisation": {"across c": 2.39, "along c": 2.69}, "birefringence_at_long_wavelengths": 0.226, "birefringence_at_589_nm": 0.306, "abbe_number": null, "onset_of_direct_absorption_at_1_per_μm_eV": 2.28, "onset_above_band_gap_eV": 0.04, "onset_of_direct_absorption_at_10_per_μm_eV": 3.51, "direct_absorption_at_589_nm_per_μm": 0, "efficiency_of_an_ideal_solar_cell_0.5_μm_thick_by_direct_absorption_percent": 16.2}, "structure": {"origin_choice": 2, "cell": {"a": 13.167, "c": 9.862}, "sites": [["Np", "4a", 0, 0.25, 0.125], ["P", "16f", 0.0063, 0.0662, 0.3807], ["S", "16f", 0.0635, 0.4194, 0.5745], ["S", "16f", 0.0833, 0.3665, 0.9034], ["S", "16f", 0.0919, 0.4282, 0.2267]], "relaxed_in": "r²SCAN", "starting_structure": "a measured one from the Crystallography Open Database"}, "ground_state": {"method": "r²SCAN", "program": "dft", "energy_above_hull_meV_per_atom": 0, "magnetic_order": "ferromagnetic", "kind_of_order_is_decided_in_this_method": false}, "notes_on_the_results": {"notes": ["Spin–orbit coupling takes much of r²SCAN's gap, so this spectrum, which lacks it, may be far from the real one.", "Every transition is moved up by 1.02 eV, which makes the least direct gap 2.28 eV, as in HSE06. The band gap in HSE06 is 2.24 eV, and without phonons nothing is absorbed between the two.", "The transition across r²SCAN's least direct gap, at a point near k = (0.33, 0.17, 0), is weak: its Kane energy 2|p|²/m is 0.10 eV, as a mean over polarisations (0.08 across c and 0.13 along c). Several states lie at each end, and the Kane energy is summed over those at one end. The first transition at that point whose mean Kane energy is 1 eV or more lies 1.52 eV higher.", "The polarisations' onsets lie close together: their spread, from where one reaches 1 per μm to where all do, is 0.01 eV.", "Up to 9 eV, the mean ε₂, smoothed, has peaks of 0.88 at 2.4 eV and 4.7 at 5.3 eV.", "The mean index rises by 0.0493 from 656 to 486 nm, for an Abbe number of 30.3, which doesn't count, since the crystal absorbs at or near those wavelengths.", "Sunlight (AM1.5G) offers 9.9 mA/cm² above the band gap of 2.24 eV, of which a film 500 nm thick on a mirror, with no reflection at its front, absorbs 9.1. With only the radiative loss of a perfect absorber with that gap, a film's efficiency would be 16.2%.", "In a magnet one shift for all transitions is crude, and those within an ion's own shell, which colour many such crystals, are missing. Local fields, which are strong in a molecule or a molecular ion, would lower the index most along its bonds, and can halve the birefringence. With Np, spin–orbit coupling could lower the edge by anything from almost nothing to about 1.2 eV, depending on which states form it. If p, d or f levels of Np form a band edge, spin–orbit coupling mixes them, which can brighten a weak or forbidden transition, though not one that parity forbids. r²SCAN misplaces the f levels of Np, so the transitions from or to them are unreliable.", "The remaining notes are on the crystal's structure and ground state.", "Its volume ends 6% larger than in the measured structure from which it began, which is beyond the usual error.", "The magnetic order is undecided, since the lowest states are too close to rank with confidence. The spins lie 7.0 Å or more apart and hardly couple, so they would be paramagnetic at all but the lowest temperatures."]}, "run_times": {"this_property": ["HSE06 single point with band energies, 2 runs (34 atoms, 3×3×3 k-mesh, bands at 5 k-points, spin-polarised): 14 to 22 min each on 32 vCPUs (AMD EPYC).", "PBEsol+U single point, 2 runs (34 atoms, 2×2×2 k-mesh, spin-polarised): 56 to 77 s each on 4 vCPUs (AMD EPYC).", "PBEsol+U search for the lowest filling of the orbitals (34 atoms, 2×2×2 k-mesh, spin-polarised, light settings): 4.8 min on 4 vCPUs (AMD EPYC).", "r²SCAN single point with independent-particle optics, 2 runs (34 atoms, 45 k-points, spin-polarised): 77 s (1 k-point for the optics, 75 empty bands) and 14 min (179 empty bands) on 16 vCPUs (AMD EPYC).", "Together these used 24 vCPU-hours."]}}